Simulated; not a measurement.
{"film": "amorphous In–Zn oxide (In:Zn = 5:1)", "defect": "one added H", "method": "Plane-wave PAW DFT in VASP 6.6.1, with the potentials In_d, Ga_d_GW, Zn, O and H, at 450 eV, in a periodic amorphous cell of about 72 metal atoms, made self-consistent at the one k-point (¼, ¼, ¼). Each run begins with a rough one in PBEsol, which in a charged cell gives a BRMIX warning, as it starts from neutral atoms. Every run is a single point at a structure that r²SCAN relaxed in our DFT code, in a cell that a learned potential had quenched. A defect's structure is a minimum from a search about one site. It needn't be the lowest there, nor its charge the stable one. The cell has one defect for about 100 O, and a uniform background cancels any charge. Its O are matched to the perfect film's by the least movement, which also names any vacant site, and a distance from the defect is from the nearest of that site and its H. r²SCAN and LAK are meta-GGAs, and HSE06 is a screened hybrid. A quadrupole coupling, as NMR sees it, is C_Q = eQV_zz/h, where V_zz is the largest principal value in size of the electric field gradient at the nucleus, with the atoms at rest and no spin. η is that tensor's asymmetry, from 0 to 1, and near 1 the sign of C_Q means little. Q is 2.85783 for ²H, −25.58 for ¹⁷O, 772 for ¹¹⁵In, 107 for ⁷¹Ga and 122 for ⁶⁷Zn, in mb (Pyykkö, Mol. Phys. 116, 1328, 2018), the last good to 8%. The cores are frozen, so their polarisation is left out. The atoms described are any H, any hydroxyl's O, the nearest metal to any H on metal and, where electrons are trapped, the nearby metal or pair of metals whose spheres gain most s electrons in r²SCAN. Beside an H, those must also match the metals that hold the electrons in our DFT code. If that leaves no O or no metal, the most changed one is added, which is that within 4 Å whose 1s level the defect moves most, up or down. In, Ga and Zn count as bonded to O within 2.65, 2.35 and 2.5 Å, and to H within 2.45, 2.2 and 2.25, and H to O within 1.3.", "film's_making": "The film is modelled by 7 cubic, periodic and stoichiometric cells of 174 atoms, with no surface and no hydrogen of their own. A learned potential cooled each from a melt, at 30 K/ps from 1,900 to 700 K, at no pressure. Most compositions were cooled more slowly, but those like this one then tend to crystallise. 1 more of this film's cells was dropped for beginning to crystallise. r²SCAN relaxed the cells to zero pressure, though a cube keeps a shear stress of about 1 GPa, and aged them: it put a vacancy (neutral, and +2) or a proton at each O, or a hydride beside each metal atom, relaxed, undid that and relaxed again, and kept any form that was over 0.04 eV lower with no O–O or metal–metal bond. A wider search can still find lower ones. A sputtered or ALD film isn't made so, and its structure may differ.", "known_errors": "Against PySCF's r²SCAN with all electrons in 11 small molecules, the gradients at In, Ga and Zn were on average 10 to 12% too small with the usual potentials, and 2 to 4% with semicore ones, which free the next s and p shells. With either they were about 4% too small at O, and 3% too large at H. In four cells of amorphous InGaZnO₄, semicore potentials raised In's by 10%, Ga's by 9% and Zn's by 4%. No value here is corrected for that. In five defects' cells with the usual potentials, a cutoff of 600 eV or four k-points moved an element's in r²SCAN by under 1% on average. No larger cell was tried, and no second code has repeated a film.", "lab_check": "Against seven measured couplings of Zn, Ga and O in crystalline oxides and hydroxides, r²SCAN's median miss was 20%, which misses our bar of 15%, LAK's 20% and HSE06's 18%. r²SCAN's were 20 to 26% too small at three Ga, 43% at the one Zn, and up to 17% too large at three O. With semicore potentials, which we tried afterwards, its median miss was 18%. We found none at In or H, or in a film.", "series": "Quadrupole couplings: added H atoms in amorphous In–Zn oxide (In:Zn = 5:1)", "cell": {"name": "cell 1, site 137", "atoms_with_no_defect": "In60 Zn12 O102", "side_Å": 13.3, "film's_density_g/cm³": 6.63}, "charge": "−1", "hydrogen_is": "a hydroxyl", "atoms_within_4_Å_of_the_defect_or_described_below,_by_their_numbers_in_this_cell,_xyz_in_Å": "H 174: 0.00 0.00 0.00; O 95: -0.52 0.76 -0.40; O 166: 1.16 -1.09 0.51; In 31: -0.28 -0.06 -2.42; In 19: -0.21 2.20 1.29; O 113: 0.46 0.37 2.56; In 15: -0.25 -1.69 2.00; O 78: -2.23 -1.12 1.10; O 85: -1.29 -1.70 -1.76; O 92: 1.80 2.14 0.54; In 56: -2.80 0.62 0.04; O 154: 1.80 -0.36 -2.36; In 27: 2.53 0.26 1.59; In 39: 2.19 -2.00 -1.04; In 26: 2.45 1.46 -1.32; O 102: -2.31 2.11 1.52; In 50: -2.13 -2.87 -0.23; O 139: 3.63 0.02 -0.28; O 137: -0.50 -3.50 0.88; O 110: 0.99 2.70 -2.34; In 22: -4.50 0.65 -2.21", "about_this_form": ["In r²SCAN this form's highest filled level lies over the conduction edge or within 0.3 eV of it, so in a larger cell the band may take its electrons.", "Its H is bonded as at charge +1, and metals nearby trap the two further electrons. Except in Ga-rich films with no In, such forms nearly always lie over their site's form at +1 in HSE06, even with the Fermi level at the conduction edge.", "The film doesn't go back once this defect is undone, so its changes include a lasting rearrangement."], "nuclei": [{"nucleus": "²H of atom 174", "is": "a hydroxyl's H", "neighbours_(and_how_many_O_each_metal_has)": "nearest O at 1.008 and 1.67 Å; its O has In at 2.19 Å (5 O), In at 2.24 Å (6 O), In at 2.32 Å (3 O)", "C_Q_MHz": {"r²SCAN": 0.177, "LAK": 0.174, "HSE06": 0.178}, "η": {"r²SCAN": 0.12, "LAK": 0.13, "HSE06": 0.12}}, {"nucleus": "¹⁷O of atom 95", "is": "a hydroxyl's O", "neighbours_(and_how_many_O_each_metal_has)": "In at 2.19 Å (5 O), In at 2.24 Å (6 O), In at 2.32 Å (3 O); H at 1.008 Å", "from_the_defect_Å": 1.01, "in_the_perfect_film": "In at 1.99 Å (5 O), In at 2.06 Å (4 O), In at 2.08 Å (6 O)", "moved_from_there_Å": 2.69, "in_the_perfect_film_in_r²SCAN": {"C_Q_MHz": 5.14, "η": 0.53}, "C_Q_MHz": {"r²SCAN": 4.69, "LAK": 4.74, "HSE06": 4.78}, "η": {"r²SCAN": 0.74, "LAK": 0.89, "HSE06": 0.67}}, {"nucleus": "¹¹⁵In of atom 56", "is": "a metal with a share of the trapped electrons", "neighbours": "O at 2.12, 2.16 and 2.32 Å; nearest metal In at 2.82 Å", "from_the_defect_Å": 2.87, "in_the_perfect_film": "O at 1.99, 2.10, 2.11, 2.17 and 2.28 Å; nearest metal Zn at 2.92 Å", "moved_from_there_Å": 0.99, "s_electrons_gained_in_r²SCAN": 0.2, "in_the_perfect_film_in_r²SCAN": {"C_Q_MHz": 290, "η": 0.93}, "C_Q_MHz": {"r²SCAN": -410, "LAK": -422, "HSE06": -433}, "η": {"r²SCAN": 0.89, "LAK": 0.85, "HSE06": 0.87}}, {"nucleus": "¹¹⁵In of atom 22", "is": "a metal with a share of the trapped electrons", "neighbours": "O at 2.09, 2.13, 2.24, 2.30 and 2.48 Å; nearest metal In at 2.82 Å", "from_the_defect_Å": 5.06, "in_the_perfect_film": "O at 2.08, 2.08, 2.11, 2.21, 2.29 and 2.31 Å; nearest metal In at 3.10 Å", "moved_from_there_Å": 0.33, "s_electrons_gained_in_r²SCAN": 0.06, "in_the_perfect_film_in_r²SCAN": {"C_Q_MHz": 208, "η": 0.66}, "C_Q_MHz": {"r²SCAN": 259, "LAK": 263, "HSE06": 276}, "η": {"r²SCAN": 0.72, "LAK": 0.65, "HSE06": 0.7}}], "other_atoms_within_4_Å": {"columns": "the atom (and its neighbours), its distance from the defect in Å, C_Q in MHz in the perfect film in r²SCAN, the same here in r²SCAN, LAK and HSE06, and η here in r²SCAN", "rows": ["O 166 (In3) 1.67 4.68 -2.34 -2.12 -2.57 0.67", "In 31 (5 O, was 4 O) 2.43 -155 -242 -240 -258 0.87", "In 19 (6 O) 2.56 225 172 171 181 0.95", "O 113 (In4) 2.63 -1.95 -2.58 -2.45 -2.75 0.45", "In 15 (6 O, was 5 O) 2.63 -279 106 105 111 0.68", "O 78 (In4) 2.73 -2.01 -2.15 -2.01 -2.18 0.36", "O 85 (In3, was In4) 2.77 -2.26 4.31 3.92 4.64 0.92", "O 92 (In4) 2.85 -1.36 -2.55 -2.41 -2.66 0.56", "O 154 (In4, was In3) 2.99 3.61 2.96 2.84 3.05 0.42", "In 27 (6 O, was 5 O) 2.99 134 -65 -65 -69 0.92", "In 39 (5 O) 3.14 -231 252 249 268 0.65", "In 26 (5 O, was 6 O) 3.14 89 299 297 317 0.22", "O 102 (In3Zn) 3.48 -2.57 1.89 1.74 2.02 0.72", "In 50 (6 O) 3.58 -163 139 139 145 0.35", "O 139 (In4) 3.64 2.10 2.57 2.34 2.78 0.92", "O 137 (In3Zn, was In3) 3.64 5.37 3.44 3.18 3.66 0.24", "O 110 (In3) 3.71 5.38 5.48 5.08 5.74 0.15"]}, "run_times": ["r²SCAN ground state, with core levels and field gradients, in VASP, 2 runs (174 to 175 atoms): 627 to 740 s each on 16 vCPUs (AMD EPYC).", "LAK ground state, with core levels and field gradients, in VASP (175 atoms): 544 s on 16 vCPUs (AMD EPYC).", "HSE06 ground state, with core levels and field gradients, in VASP (175 atoms): 3,160 s on 16 vCPUs (AMD EPYC)."]}